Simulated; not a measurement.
{"formula": "Mg3HgTe4", "space_group": "P-43m", "property": "Seebeck coefficient against doping and temperature", "of": {"carriers": "electrons"}, "method": {"name": "Boltzmann equation at a constant relaxation time, on HSE06's bands with spin–orbit coupling, as our own script fitted them to its levels and r²SCAN's", "program": "The DFT code and BoltzTraP2 26.3.1"}, "notes": ["BoltzTraP2 interpolated the bands from 54 k-points that symmetry leaves distinct, and misses further points near the edges by about 1 meV.", "Each mass is that of one parabolic band with as many electrons and the same conductivity or Seebeck coefficient.", "While one sign of carrier conducts, the coefficient depends on how the relaxation time changes with energy, and not on its length. The second set of values has scattering in proportion to the density of states, which in doped crystals missed measurements by more, nearly always falling short, and sometimes had the wrong sign.", "Doping only moves the Fermi level in the static crystal's bands, which is crude at 10²¹ per cm³. Phonon drag and polarons are left out, and whether the crystal can be so doped or so heated isn't calculated.", "The remaining notes are on the crystal's structure and ground state.", "The gap in r²SCAN+rVV10 is typically 20 to 30% too narrow, by our tests.", "With spin–orbit coupling a gap in r²SCAN+rVV10 is usually too narrow, so it needn't be nearer the real one than the gap without."], "caution": "Some of these results are doubtful; see the notes after them.", "structure": {"cell": {"a": 6.459}, "sites": [["Mg", "3c", 0, 0.5, 0.5], ["Hg", "1a", 0, 0, 0], ["Te", "4e", 0.2538, 0.2538, 0.2538]], "relaxed_in": "r²SCAN+rVV10", "starting_structure": "a calculated one, made by putting other elements into a structure from the Materials Project or the Crystallography Open Database and relaxing it with the learned potential PET-OMat"}, "values": {"net_doping_per_cm3": [1e+18, 1e+19, 1e+20, 1e+21], "seebeck_coefficient_microvolt_per_K": {"300 K": [-286, -133, -42, null], "600 K": [-402, -219, -82, null], "900 K": [-468, -277, -118, null]}, "seebeck_coefficient_with_scattering_by_density_of_states_microvolt_per_K": {"300 K": [-207, -64, -16, null], "600 K": [-312, -138, -36, null], "900 K": [-380, -194, -57, null]}, "conductivity_over_relaxation_time_1e18_per_ohm_m_s": {"300 K": [0.16, 1.5, 12, null], "600 K": [0.15, 1.4, 12, null], "900 K": [0.13, 1.3, 11, null]}, "undoped_seebeck_coefficient_microvolt_per_K": {"900 K": -612}, "undoped_seebeck_coefficient_with_scattering_by_density_of_states_microvolt_per_K": {"900 K": -938}, "undoped_conductivity_over_relaxation_time_1e18_per_ohm_m_s": {"900 K": 0.00015}, "undoped_carriers_of_each_sign_per_cm3": {"900 K": 910000000000000.0}, "fermi_level_above_the_conduction_band_bottom_eV": {"300 K": [-0.01, 0.08, 0.28, null], "600 K": [-0.09, 0.04, 0.27, null], "900 K": [-0.21, -0.02, 0.25, null]}, "conductivity_mass_in_electron_masses": {"300 K": [0.17, 0.19, 0.23, null], "600 K": [0.19, 0.2, 0.24, null], "900 K": [0.21, 0.22, 0.26, null]}, "seebeck_mass_in_electron_masses": {"300 K": [0.2, 0.24, 0.3, null], "600 K": [0.25, 0.26, 0.31, null], "900 K": [0.27, 0.28, 0.32, null]}, "highest_power_factor_over_relaxation_time_1e10_W_per_m_K2_s": {"300 K": 2.9, "600 K": 8.5, "900 K": 15}, "doping_at_that_power_factor_per_cm3": {"300 K": 2e+19, "600 K": 4e+19, "900 K": 8e+19}, "seebeck_coefficient_at_that_power_factor_microvolt_per_K": {"300 K": -98, "600 K": -124, "900 K": -133}, "with_a_coefficient_of_at_least_100_microvolt_per_K": {"highest_power_factor_over_relaxation_time_1e10_W_per_m_K2_s": {"300 K": 2.9}, "doping_at_that_power_factor_per_cm3": {"300 K": 2e+19}, "seebeck_coefficient_at_that_power_factor_microvolt_per_K": {"300 K": -101}}, "gap_of_these_bands_eV": 1.7}, "ground_state": {"method": "r²SCAN+rVV10", "program": "dft", "energy_above_hull_meV_per_atom": 10, "magnetic_order": "none"}, "notes_on_the_results": {"notes": ["The bands are r²SCAN's, corrected by a fit to HSE06's own levels at 34 k-points. Near the edges the fit misses a point that is left out of it by about 1 meV, on average.", "The bands have a gap of 1.70 eV, against a gap of 1.35 eV in r²SCAN with spin–orbit coupling.", "Within 0.3 eV of their bottom, the conduction bands have minima at Γ (one valley) and at R (one valley, 0.07 eV higher). Valleys with a barrier of under 15 meV between them count as one.", "The undoped values hang on the gap, and the coefficient above all on the assumption that electrons and holes have the same relaxation time. At 900 K they hold only for a perfect crystal, since a real one's defects can outnumber so few carriers. At 900 K the coefficient can be tens of μV/K off, since the sums count no state over 18 kT from the Fermi level. At 300 and 600 K the gap is too wide for the sums to give them.", "A null Seebeck coefficient at one doping is where the Fermi level would lie over 0.5 eV beyond the gap, which wasn't calculated.", "The highest power factor is sought among the dopings of 10¹⁷ to 10²¹ per cm³ that give the coefficient the carriers' own sign, and leave the Fermi level within 0.5 eV of the gap. At 300 K its coefficient is under 100 μV/K in size, so the carriers' own conduction of heat would leave a poor thermoelectric."], "on_the_method": {"known_error": "In our only tests with gaps over 1 eV in r²SCAN, on three oxides and TiCoSb, whose gaps reach 2.2 eV, it fell short of all 14 measured coefficients, typically by a third."}}, "run_times": {"this_property": ["r²SCAN single point, 2 runs (8 atoms): 6 s (128 k-points) and 9 s (32 k-points) on 4 vCPUs (AMD EPYC).", "r²SCAN single point with band energies, 2 runs (8 atoms, 32 k-points): 5 s (bands at 4 k-points) and 6 s (bands at 19 k-points) on 4 vCPUs (AMD EPYC 9R45).", "r²SCAN+SOC single point with band energies, 3 runs (8 atoms, 32 k-points): from 19 s (bands at 4 k-points) to 26 s (bands at 14 k-points) on 4 vCPUs (AMD EPYC), summing to 64 s.", "r²SCAN+SOC single point with band energies, 2 runs (8 atoms, 32 k-points): 18 s (bands at 25 k-points) and 22 s (bands at 50 k-points) on 16 vCPUs (AMD EPYC).", "Gaussian-process model of a hybrid's correction to the bands, 3 runs: 1 to 2 s each on 4 vCPUs (AMD EPYC), summing to 5 s.", "HSE06+SOC single point with band energies, 2 runs (8 atoms, 3×3×3 k-mesh, light settings): 5.9 min (bands at 12 k-points) and 6.1 min (bands at 18 k-points) on 16 vCPUs (AMD EPYC).", "BoltzTraP2, band interpolation and Boltzmann transport (8 atoms, 12 bands, 54 irreducible k-points): 5 s on 4 vCPUs (AMD EPYC).", "BoltzTraP2, band interpolation and search for valleys (8 atoms, 12 bands, 54 irreducible k-points): 4 s on 4 vCPUs (AMD EPYC).", "Together these used 3.5 vCPU-hours."]}}